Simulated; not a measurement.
{"formula": "GaV3O9", "space_group": "C2/c", "property": "electronic permittivity and Born charges", "method": {"name": "HSE06 perturbation theory, with the ions held, on the structure from r²SCAN", "program": "dft", "known_error": "In our tests of HSE06 on 19 crystals without moments, the electronic permittivity was typically 2% from the measured one, and at worst 35% too low."}, "notes": ["The indices and the reflectance, at normal incidence, hold well below the gap and above the vibrations, and the polarisability is by Clausius and Mossotti's relation. A single permittivity is a mean over directions, and the single index and the reflectance follow from the mean electronic permittivity. The principal indices are listed lowest first, and the birefringence is their spread.", "Tensors have x along a and y in the plane of a and b, and a Born tensor is that of the atom at its site's listed position, with a row for each direction of the field. An element's sites are numbered in the structure's order.", "The structure's stability wasn't tested in HSE06.", "The remaining notes are on the crystal's structure and ground state.", "In our tests on thirteen oxides of pentavalent V, the gap in r²SCAN was from 13% narrower than the measured one to 30% wider, and more often wider."], "values": {"electronic_permittivity": 3.59, "refractive_index": 1.89, "principal_refractive_indices": [1.879, 1.889, 1.913], "birefringence": 0.034, "reflectance_below_the_gap": 0.095, "electronic_polarisability_Å3_per_formula_unit": 21.5, "electronic_permittivity_tensor": [[3.57, 0, 0], [0, 3.66, 0], [0, 0, 3.53]], "born_charges_e": [{"site": "Ga", "mean": 4.82, "tensor": [[4.89, 0.55, -1.21], [-1.01, 4.85, -0.19], [1.33, 0.67, 4.73]]}, {"site": "V1", "mean": 4.72, "tensor": [[4.99, 0, 0.39], [0, 5.28, 0], [-0.53, 0, 3.89]]}, {"site": "V2", "mean": 4.64, "tensor": [[4.38, -0.87, 0.28], [0.4, 4.7, 0.23], [-0.34, 0.59, 4.83]]}, {"site": "O1", "mean": -2.44, "tensor": [[-1.1, -0.56, -1.35], [-0.93, -1.7, -2.17], [-1.71, -1.97, -4.51]]}, {"site": "O2", "mean": -2.37, "tensor": [[-2.72, 2.52, 0.56], [2.36, -3.64, -0.58], [0.93, -1.08, -0.75]]}, {"site": "O3", "mean": -2.0, "tensor": [[-1.61, 0.68, -0.77], [0.96, -2.1, 1.65], [-0.91, 1.18, -2.29]]}, {"site": "O4", "mean": -1.9, "tensor": [[-0.87, -0.03, 0.22], [0.36, -2.06, -1.36], [0.26, -1.59, -2.77]]}, {"site": "O5", "mean": -1.92, "tensor": [[-3.57, -0.58, 0.79], [-0.57, -1.11, 0.16], [0.52, 0, -1.07]]}]}, "structure": {"cell": {"a": 13.937, "b": 6.938, "c": 9.948, "beta": 125.86}, "sites": [["Ga", "4c", 0.25, 0.25, 0], ["V", "4e", 0, 0.4815, 0.25], ["V", "8f", 0.1228, 0.1033, 0.1814], ["O", "4a", 0, 0, 0], ["O", "8f", 0.0732, 0.3318, 0.1949], ["O", "8f", 0.1007, 0.3823, 0.9082], ["O", "8f", 0.1645, 0.0321, 0.8443], ["O", "8f", 0.2334, 0.1286, 0.1637]], "relaxed_in": "r²SCAN", "starting_structure": "a calculated one from the Alexandria database"}, "ground_state": {"method": "r²SCAN", "program": "dft", "energy_above_hull_meV_per_atom": 4, "magnetic_order": "none"}, "run_times": {"this_property": ["HSE06 single point (26 atoms, 16 k-points): 35 s on 16 vCPUs (AMD EPYC).", "HSE06 DFPT permittivity and Born charges with their ground state (26 atoms, 16 k-points): 12 min on 32 vCPUs (AMD EPYC).", "Together these used 6.4 vCPU-hours."]}}